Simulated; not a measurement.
{"formula": "Ca5GaAl2", "space_group": "I4/mcm", "property": "Bader charges", "method": {"name": "r²SCAN, with Bader's analysis of the density", "program": "our DFT code", "known_error": "In our tests on over 100 crystals, our DFT code's and VASP's mean charges of an element differed by 0.01 e in the median, and by about 0.3 e at most, in perchlorates, where our DFT code's match a calculation with all the electrons."}, "notes": ["A Bader charge is not an oxidation state: in a salt it's usually smaller, and in an alloy it also counts how the atoms share the space.", "Our own script averages the atoms' charges, and gives any maximum of the density on a bond between two like atoms of a non-metal or metalloid to those atoms.", "Electrons between the atoms, as in an electride, count as an atom's unless the density has a maximum there."], "caution": "The crystal's structure or ground state is in some doubt; see the notes after the results.", "values": {"mean_charges_e": {"Ca": 1.27, "Ga": -2.68, "Al": -1.84}, "mean_basin_volumes_Å3": {"Ca": 18.0, "Ga": 63.3, "Al": 45.3}}, "structure": {"cell": {"a": 8.07, "c": 14.97}, "sites": [["Ca", "4c", 0, 0, 0], ["Ca", "16l", 0.1768, 0.6768, 0.1461], ["Ga", "4a", 0, 0, 0.25], ["Al", "8h", 0.3889, 0.8889, 0]], "relaxed_in": "r²SCAN", "starting_structure": "a calculated one from the Alexandria database"}, "ground_state": {"method": "r²SCAN", "program": "our DFT code", "energy_above_hull_meV_per_atom": 46, "magnetic_order": "ferromagnetic", "kind_of_order_is_decided_in_this_method": false}, "notes_on_the_results": {"notes": ["The remaining notes are on the crystal's structure and ground state.", "The magnetic order is undecided, since no order with opposed spins was tried. DFT often gives a metal weak moments that the real one lacks, so this one's may not be real."]}, "run_times": {"this_property": ["Our DFT code, r²SCAN single point with Bader charges, 2 runs (16 atoms, 200 k-points, spin-polarised): 40 to 52 s each on 16 vCPUs (AMD EPYC)."]}}